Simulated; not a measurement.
{"property": "hyperfine couplings of a paramagnetic defect, as ESR and ENDOR would see them", "host": "monoclinic ZrO₂", "formula": "ZrO2", "defect": "Ta on a site of Zr next to an interstitial O", "symbol": "Ta_Zr–O_i", "charge": 0, "spin_S": "1/2", "method": "Every coupling is calculated by DFT, and not measured, in the plane-wave PAW program VASP 6.6.1 (a patched build), with the tensors as in Szász, Hornos, Marsman and Gali (Phys. Rev. B 88, 075202). Each is under its method's name: the screened hybrid HSE06; DD-PBE0, an unscreened hybrid with a share of 1/ε∞ = 0.206 of exact exchange (with ε∞ from r²SCAN in our DFT code); the meta-GGA r²SCAN; or the GGA PBEsol. With less exact exchange a trapped carrier tends to spread further. The cell has 144 sites, on r²SCAN's lattice from our DFT code, with the Γ point alone, a cutoff of 400 eV and the PAW files O, Ta_sv_GW and Zr_sv_GW. The starting structure and the spin came from an earlier search over sites, shapes and spins, in r²SCAN and HSE06 in our DFT code. HSE06 relaxed it at that spin, aiming at forces under 0.05 eV/Å. Each method was then made self-consistent at that one structure and spin, from HSE06's orbitals. The contact term includes VASP's perturbative term for the core's polarisation at O, which VASP finds with a GGA's potential in every method. It leaves out the frozen core's polarisation at Ta and Zr. No quadrupole coupling is given for Ta, as the field gradient there depends too much on the PAW file or on spin–orbit coupling. The calculation is scalar-relativistic, with no spin–orbit coupling, and so has no g shift and no orbital term. It has no vibrations either. Nuclear spins, moments and abundances are from EasySpin's table, after Stone (IAEA INDC(NDS)-0658 and 0650).", "lab_check": "For nuclei other than transition-metal guests' own, the method passed its check against 73 measured couplings of 45 centres: HSE06's median error in a coupling's size was 7%, with 65 within 30%. DD-PBE0's was 7%, r²SCAN's 10% and PBEsol's 19%. HSE06's median error in 16 measured quadrupole couplings' sizes was 8%, and 58 of 71 centres had the point group of their source's model. Signs weren't checked, and many of the measured values were read from abstracts or from others' tables. Another 8 measured centres have no finished calculation.", "known_error": "In tests in HSE06 on a few centres, the largest coupling of the atom with the most spin changed by up to 7% in a cell twice as large (5 centres, in SiC, AlN, Si₃N₄ and HfO₂), by up to 3% with a higher cutoff and finer grids (9 centres), and by under 1% when relaxed further (10). In the first two of those tests, weaker couplings changed by up to 11% and 6%. All of those were at the Γ point. For five more centres in smaller cells of InGaZnO₄, In₂O₃ and ZnO, three of them at a mean-value point, the higher cutoff and finer grids changed none by over 4%. In narrower gaps the spin reaches further, and the errors are larger: for Se⁺ in Si, in PBEsol, 512 sites on a mesh changed the nearest Si's coupling by about 20%, and a weaker one by over a factor of two. Each PAW file was tested on a few small radicals or free ions, against all-electron X2C in PySCF in the same functional, with the coupling's operator by our own code. Each isotope below has VASP's error in a for the worst test with s-like spin, and for the worst with pure p or d spin, whose a comes from polarisation alone, where there was such a test. Those errors are percentages of the all-electron HSE06 value, and a positive one lies on the side away from zero. With p or d spin, much of r²SCAN's and PBEsol's difference from HSE06 in a is this error in the core's treatment, so b and the atoms' spins compare the functionals more fairly. The field gradients weren't tested in that way. Quadrupole couplings of B, Zn, Ga, Ge and In may be somewhat off. Searching 61 defects again, with three times the random moves, found a lower state at 7 of their 183 stable charges (4%).", "definitions": "Couplings are for H = S·A·I, with the state's whole spin S, and include the sign of the isotope's magnetic moment. The isotropic part a is the contact term. The axial part b is half of the dipolar principal value of largest size, so an axial tensor has a + 2b along its axis and a − b across it. At g = 2, 28.0 MHz splits a line by 1 mT. Vzz is the electric field gradient's principal value of largest size, and η is |Vxx − Vyy|/|Vzz|. In the methods other than HSE06, b and Vzz are from the principal values whose axes lie nearest to HSE06's. An atom's spin is the net spin, in electrons, of all the space that is nearer to it than to any other atom, so a vacancy's is shared among its neighbours. The parts by angular momentum are those within its PAW sphere, which misses much of a diffuse orbital and can take in some of a neighbour's. Places are in Å from the defect's middle. They and the axes are in the Cartesian frame of the primitive cell below. A small v is a vacancy.", "notes": ["In the search this charge was never the lowest, at any Fermi level in the gap, so it would be seen only out of equilibrium, as after light or irradiation.", "No a is given in r²SCAN for Ta. In the other methods it may be well off too, through the PAW file. ", "A small a of Zr is rough, and wasn't used in finding the point group. The couplings were calculated with VASP's fine grid doubled. "], "structure_in_HSE06": {"in_words": "One Ta lies on a 7-fold site of Zr, with 7 O at 1.94 to 2.31 Å. One O lies between the sites, with 4 O at 2.03 to 2.60 Å and 3 Zr at 2.11 to 2.38 Å. Those two atoms are 3.73 Å apart.", "atoms_as_element_x_y_z_spin": ["Ta 0.24 0.11 1.85 0.00", "O -0.24 -0.11 -1.85 0.59", "O -0.98 -1.15 2.69 0.00", "O -0.64 -0.78 0.32 0.01", "O -1.31 1.28 1.47 0.00", "O 0.12 -1.67 -3.09 0.40", "O 1.75 -0.84 0.86 0.00", "O 0.90 1.61 3.13 0.00", "Zr 1.05 0.23 -3.48 -0.02", "O 1.35 -0.85 3.40 0.00", "Zr 0.62 -1.91 -0.95 -0.01", "O 1.31 1.70 0.55 0.00", "Zr -2.06 0.55 -0.47 0.00", "O -1.07 2.21 -1.12 0.03", "O -0.58 1.44 -3.91 0.00", "O 2.30 -0.88 -1.82 0.00", "O 1.83 1.72 -2.09 0.00", "O -2.91 -0.89 -1.83 0.00"]}, "spin_on_all_atoms_by_element": {"HSE06": {"O": 1.05, "Ta": 0.0, "Zr": -0.05}, "DD-PBE0": {"O": 1.04, "Ta": 0.0, "Zr": -0.04}, "r²SCAN": {"O": 1.04, "Ta": 0.0, "Zr": -0.04}, "PBEsol": {"O": 1.03, "Ta": 0.0, "Zr": -0.03}}, "isotopes": {"¹⁷O": {"I": "5/2", "γ/2π_MHz/T": -5.774, "Q_barn": -0.0256, "natural_abundance_percent": 0.038, "tests_on_radicals": {"with s-like spin": {"all_electron_a_in_HSE06_MHz": -275, "VASP's_error_percent": {"HSE06": 3, "r²SCAN": 15, "PBEsol": 6}}, "with pure p spin": {"all_electron_a_in_HSE06_MHz": -58.8, "VASP's_error_percent": {"HSE06": 5, "r²SCAN": 69, "PBEsol": 19}}, "VASP's_error_in_b_in_HSE06_percent": 2}}, "¹⁸¹Ta": {"I": "7/2", "γ/2π_MHz/T": 5.163, "Q_barn": 3.17, "natural_abundance_percent": 99.988, "tests_on_radicals": {"with pure d spin": {"all_electron_a_in_HSE06_MHz": -978, "VASP's_error_percent": {"HSE06": 28, "r²SCAN": 41, "PBEsol": 19}}}}, "⁹¹Zr": {"I": "5/2", "γ/2π_MHz/T": -3.975, "Q_barn": -0.176, "natural_abundance_percent": 11.22, "tests_on_radicals": {"with pure d spin": {"all_electron_a_in_HSE06_MHz": 241, "VASP's_error_percent": {"HSE06": 16, "r²SCAN": 58}}, "with s-like spin": {"all_electron_a_in_HSE06_MHz": -255, "VASP's_error_percent": {"HSE06": -12, "r²SCAN": -9, "PBEsol": -10}}, "VASP's_error_in_b_in_HSE06_percent": 0}}}, "about_the_shells": "No symmetry was imposed on the runs. The approximate point group has those of the crystal's operations that keep the nearby atoms within 0.07 Å (0.2 Å in a flexible network, if its bonds match), and the main spins and their couplings within 15%, in HSE06 or on a mesh if one was run. Spins and tensors are averaged over it, since the supercell and its k-point often have less symmetry than the defect. Where they split like nuclei by more than that, the group found is too low. A shell is the nuclei of one element that lie about as far from the defect's middle and whose principal values match within about 5% of the largest, by symmetry or by chance. Its values are their mean, and its place, neighbours and axis are those of one of them. Only the defect's own atoms, those with the most spin and the most strongly coupled are given, and none that lies nearly as close to the defect's image in the next cell. The values are for one frozen structure, whose spin can be gathered on fewer atoms than ESR finds. A real centre that hops or tunnels between like distortions shows their average, and one on another of the host's sites may differ.", "approximate_point_group": "C1", "shells": [{"nucleus": "¹⁷O", "count": 1, "role": "the defect's own and the one with the most spin in HSE06", "place_Å": "-0.24 -0.11 -1.85", "neighbours": "2 O at 2.03 to 2.30 Å and 3 Zr at 2.11 to 2.38 Å", "spin_on_each_atom": {"HSE06": 0.586, "DD-PBE0": 0.577, "r²SCAN": 0.563, "PBEsol": 0.522}, "spin_in_its_sphere_in_HSE06": {"s": 0.011, "p": 0.505}, "isotropic_a_MHz": {"HSE06": -58.8, "DD-PBE0": -54.1, "r²SCAN": -88.7, "PBEsol": -38.5}, "core's_part_of_a_in_HSE06_MHz": 83.3, "axial_b_MHz": {"HSE06": -94.9, "DD-PBE0": -93.4, "r²SCAN": -91.4, "PBEsol": -82.4}, "principal_values_in_HSE06_MHz": [-249, 36.4, 35.8], "axis_of_b_in_HSE06": "0.13 0.76 0.64", "quadrupole_coupling_eQVzz/h_MHz": {"HSE06": -8.33, "DD-PBE0": -8.14, "r²SCAN": -7.78, "PBEsol": -6.78}, "η_in_HSE06": 0.25}, {"nucleus": "¹⁸¹Ta", "count": 1, "role": "the defect's own", "place_Å": "0.24 0.11 1.85", "from_the_nearest_atom_with_the_most_spin_Å": 3.73, "neighbours": "7 O at 1.94 to 2.31 Å", "spin_on_each_atom": {"HSE06": -0.001, "DD-PBE0": -0.001, "r²SCAN": -0.001, "PBEsol": 0.0}, "spin_in_its_sphere_in_HSE06": {"d": -0.001}, "isotropic_a_MHz": {"HSE06": -0.68, "DD-PBE0": -0.6, "PBEsol": -0.82}, "axial_b_MHz": {"HSE06": -0.2, "DD-PBE0": -0.21, "r²SCAN": -0.22, "PBEsol": -0.25}, "principal_values_in_HSE06_MHz": [-1.09, -0.67, -0.28]}, {"nucleus": "¹⁷O", "count": 1, "place_Å": "0.12 -1.67 -3.09", "from_the_nearest_atom_with_the_most_spin_Å": 2.03, "neighbours": "1 O at 2.03 Å and 3 Zr at 2.10 to 2.21 Å", "spin_on_each_atom": {"HSE06": 0.401, "DD-PBE0": 0.401, "r²SCAN": 0.398, "PBEsol": 0.393}, "spin_in_its_sphere_in_HSE06": {"s": 0.009, "p": 0.351}, "isotropic_a_MHz": {"HSE06": -52.1, "DD-PBE0": -48.0, "r²SCAN": -70.4, "PBEsol": -33.8}, "core's_part_of_a_in_HSE06_MHz": 58.9, "axial_b_MHz": {"HSE06": -67.4, "DD-PBE0": -67.2, "r²SCAN": -66.4, "PBEsol": -63.1}, "principal_values_in_HSE06_MHz": [-187, 15.7, 14.9], "axis_of_b_in_HSE06": "-0.34 0.77 0.54", "quadrupole_coupling_eQVzz/h_MHz": {"HSE06": -4.28, "DD-PBE0": -4.3, "r²SCAN": -4.2, "PBEsol": -4.03}, "η_in_HSE06": 0.33}, {"nucleus": "¹⁷O", "count": 1, "place_Å": "-1.07 2.21 -1.12", "from_the_nearest_atom_with_the_most_spin_Å": 2.56, "neighbours": "3 Zr at 2.04 to 2.18 Å", "spin_on_each_atom": {"HSE06": 0.028, "DD-PBE0": 0.029, "r²SCAN": 0.033, "PBEsol": 0.039}, "spin_in_its_sphere_in_HSE06": {"s": 0.001, "p": 0.024}, "isotropic_a_MHz": {"HSE06": -7.22, "DD-PBE0": -6.96, "r²SCAN": -9.01, "PBEsol": -5.79}, "core's_part_of_a_in_HSE06_MHz": 4.03, "axial_b_MHz": {"HSE06": -5.08, "DD-PBE0": -5.21, "r²SCAN": -5.88, "PBEsol": -6.31}, "principal_values_in_HSE06_MHz": [-17.4, -2.18, -2.12], "axis_of_b_in_HSE06": "-0.52 0.81 0.26", "quadrupole_coupling_eQVzz/h_MHz": {"HSE06": -0.88, "DD-PBE0": -0.84, "r²SCAN": -0.75, "PBEsol": -0.67}, "η_in_HSE06": 0.86}, {"nucleus": "⁹¹Zr", "count": 1, "place_Å": "1.05 0.23 -3.48", "from_the_nearest_atom_with_the_most_spin_Å": 2.11, "neighbours": "8 O at 2.08 to 2.36 Å", "spin_on_each_atom": {"HSE06": -0.018, "DD-PBE0": -0.017, "r²SCAN": -0.016, "PBEsol": -0.013}, "spin_in_its_sphere_in_HSE06": {"s": -0.003, "p": -0.001, "d": -0.014}, "isotropic_a_MHz": {"HSE06": 16.4, "DD-PBE0": 14.9, "r²SCAN": 14.4, "PBEsol": 13.1}, "axial_b_MHz": {"HSE06": 0.39, "DD-PBE0": 0.36, "r²SCAN": 0.37, "PBEsol": 0.32}, "principal_values_in_HSE06_MHz": [17.1, 16.2, 15.7], "axis_of_b_in_HSE06": "0.84 0.39 -0.37", "quadrupole_coupling_eQVzz/h_MHz": {"HSE06": 26.3, "DD-PBE0": 26.3, "r²SCAN": 25.7, "PBEsol": 26.1}, "η_in_HSE06": 0.15}, {"nucleus": "⁹¹Zr", "count": 1, "place_Å": "0.62 -1.91 -0.95", "from_the_nearest_atom_with_the_most_spin_Å": 2.19, "neighbours": "8 O at 2.05 to 2.39 Å", "spin_on_each_atom": {"HSE06": -0.015, "DD-PBE0": -0.014, "r²SCAN": -0.014, "PBEsol": -0.011}, "spin_in_its_sphere_in_HSE06": {"s": -0.003, "p": -0.001, "d": -0.011}, "isotropic_a_MHz": {"HSE06": 12.5, "DD-PBE0": 11.6, "r²SCAN": 10.8, "PBEsol": 9.79}, "axial_b_MHz": {"HSE06": 0.49, "DD-PBE0": 0.45, "r²SCAN": 0.47, "PBEsol": 0.34}, "principal_values_in_HSE06_MHz": [13.5, 12.5, 11.5], "quadrupole_coupling_eQVzz/h_MHz": {"HSE06": 21.5, "DD-PBE0": 21.4, "r²SCAN": 20.7, "PBEsol": 20.8}, "η_in_HSE06": 0.61}, {"nucleus": "¹⁷O", "count": 1, "place_Å": "-0.68 -4.03 -3.78", "from_the_nearest_atom_with_the_most_spin_Å": 4.4, "neighbours": "3 Zr at 2.06 to 2.12 Å", "spin_on_each_atom": {"HSE06": 0.016, "DD-PBE0": 0.018, "r²SCAN": 0.021, "PBEsol": 0.026}, "spin_in_its_sphere_in_HSE06": {"s": 0.001, "p": 0.014}, "isotropic_a_MHz": {"HSE06": -5.37, "DD-PBE0": -5.37, "r²SCAN": -6.9, "PBEsol": -5.34}, "core's_part_of_a_in_HSE06_MHz": 2.33, "axial_b_MHz": {"HSE06": -2.99, "DD-PBE0": -3.14, "r²SCAN": -3.7, "PBEsol": -4.27}, "principal_values_in_HSE06_MHz": [-11.3, -2.45, -2.32], "axis_of_b_in_HSE06": "0.46 0.89 0.07", "quadrupole_coupling_eQVzz/h_MHz": {"HSE06": -0.83, "DD-PBE0": -0.79, "r²SCAN": -0.68, "PBEsol": -0.61}, "η_in_HSE06": 0.75}, {"nucleus": "⁹¹Zr", "count": 1, "place_Å": "-1.83 -2.46 -3.12", "from_the_nearest_atom_with_the_most_spin_Å": 3.12, "neighbours": "7 O at 2.06 to 2.30 Å", "spin_on_each_atom": {"HSE06": -0.009, "DD-PBE0": -0.008, "r²SCAN": -0.008, "PBEsol": -0.005}, "spin_in_its_sphere_in_HSE06": {"s": -0.001, "d": -0.006}, "isotropic_a_MHz": {"HSE06": 6.39, "DD-PBE0": 5.94, "r²SCAN": 5.96, "PBEsol": 5.32}, "axial_b_MHz": {"HSE06": 0.23, "DD-PBE0": 0.21, "r²SCAN": 0.22, "PBEsol": 0.19}, "principal_values_in_HSE06_MHz": [6.85, 6.32, 6.01], "axis_of_b_in_HSE06": "0.70 0.68 -0.22", "quadrupole_coupling_eQVzz/h_MHz": {"HSE06": 22.6, "DD-PBE0": 22.5, "r²SCAN": 22.4, "PBEsol": 21.9}, "η_in_HSE06": 0.91}], "agreement_between_methods": {"about": "Each is against HSE06. The overlap is 1 − Σ|s − s′|/Σ(|s| + |s′|) over all atoms, and is 1 where their spins are the same. The counts and the mean are over the shells above that have a principal value of 5 MHz or more in HSE06, and the mean is of the changes' sizes, in the principal value whose axis lies nearest to that of HSE06's largest. DD-PBE0 has nearly HSE06's share of exact exchange in this host, so their agreement is little test.", "DD-PBE0": {"overlap_of_the_atoms'_spins": 0.99, "shells_with_the_same_sign_of_a": "7 of 7", "same_strongest_shell": true, "mean_change_in_the_largest_principal_value_percent": 5}, "r²SCAN": {"overlap_of_the_atoms'_spins": 0.98, "shells_with_the_same_sign_of_a": "7 of 7", "same_strongest_shell": true, "mean_change_in_the_largest_principal_value_percent": 14}, "PBEsol": {"overlap_of_the_atoms'_spins": 0.93, "shells_with_the_same_sign_of_a": "7 of 7", "same_strongest_shell": true, "mean_change_in_the_largest_principal_value_percent": 17}}, "host_crystal": {"space_group": "P2_1/c", "primitive_cell_Å": ["5.1534 0.0000 -0.0098", "0.0000 5.2249 0.0000", "-0.8617 0.0000 5.2606"], "supercell_matrix": [[-1, -2, -1], [1, -2, 1], [-2, 1, 1]], "nearest_image_Å": 12.5}, "run_times": ["a rough start in PBEsol or PBEsol+U, an HSE06 relaxation, and the couplings in HSE06 and then in the three other methods, in VASP (145 atoms): 11,033 s on 16 vCPUs (AMD EPYC)."]}